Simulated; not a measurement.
{"formula": "C18H16BrFO2", "space_group": "P1", "property": "refractive index and optical absorption", "method": {"name": "r²SCAN+rVV10 by independent particles, moved to HSE06's gap, without excitons, local fields, phonons or spin–orbit coupling", "program": "dft", "known_error": "In our tests on three crystals of molecules or rare-gas atoms the refractive index was 6 to 9% too high, partly because their relaxed cells are denser than the measured ones."}, "notes": ["Local fields, which are strong in a molecule or a molecular ion, would lower the index most along its bonds, and can halve the birefringence, though they hardly changed a carbonate's.", "The onsets rest on HSE06's gap, which is too narrow in such crystals, and leave out excitons, which lower a real edge and so take back much of that error, or reverse it. In our two tests, that gap lay 0.3 and 0.4 eV above the measured edge of absorption.", "Coordinates of k are in the reciprocal axes of the conventional cell.", "The remaining notes are on the crystal's structure and ground state.", "In a crystal of molecules, the gap in r²SCAN+rVV10 was typically 35 to 45% narrower than by G₀W₀ in our tests."], "values": {"refractive_index_at_long_wavelengths": 1.72, "electronic_permittivity": 2.97, "refractive_index_at_589_nm": 1.76, "refractive_index_at_589_nm_by_polarisation": {"at 10° from b": 1.67, "at 41° from c": 1.79, "at 47° from a": 1.82}, "birefringence_at_long_wavelengths": 0.132, "birefringence_at_589_nm": 0.148, "abbe_number": 26, "onset_of_direct_absorption_at_1_per_μm_eV": 4.92, "onset_above_band_gap_eV": 0.06, "onset_of_direct_absorption_at_10_per_μm_eV": 4.97, "direct_absorption_at_589_nm_per_μm": 0, "efficiency_of_an_ideal_solar_cell_0.5_μm_thick_by_direct_absorption_percent": 0.0}, "structure": {"cell": {"a": 6.564, "b": 8.542, "c": 14.167, "alpha": 87.9, "beta": 82.8, "gamma": 77.88}, "sites": [["C", "1a", 0, 0, 0], ["C", "1a", 0.0084, 0.5023, 0.9761], ["C", "1a", 0.0692, 0.9632, 0.3661], ["C", "1a", 0.104, 0.4061, 0.322], ["C", "1a", 0.1425, 0.4392, 0.8139], ["C", "1a", 0.1783, 0.4515, 0.9076], ["C", "1a", 0.309, 0.7809, 0.5662], ["C", "1a", 0.399, 0.792, 0.6484], ["C", "1a", 0.426, 0.7045, 0.9985], ["C", "1a", 0.4389, 0.7247, 0.4841], ["C", "1a", 0.4853, 0.811, 0.1578], ["C", "1a", 0.5708, 0.4682, 0.0987], ["C", "1a", 0.5627, 0.7713, 0.0553], ["C", "1a", 0.6192, 0.5911, 0.0255], ["C", "1a", 0.6146, 0.7485, 0.6501], ["C", "1a", 0.624, 0.9842, 0.9341], ["C", "1a", 0.6559, 0.6813, 0.4831], ["C", "1a", 0.6665, 0.146, 0.5423], ["C", "1a", 0.6959, 0.2261, 0.1753], ["C", "1a", 0.6881, 0.2582, 0.4701], ["C", "1a", 0.6943, 0.8817, 0.0076], ["C", "1a", 0.7166, 0.527, 0.3253], ["C", "1a", 0.7416, 0.6928, 0.5673], ["C", "1a", 0.7404, 0.0936, 0.8939], ["C", "1a", 0.7732, 0.5245, 0.8574], ["C", "1a", 0.7916, 0.6289, 0.3922], ["C", "1a", 0.8036, 0.5395, 0.9519], ["C", "1a", 0.8111, 0.1124, 0.6079], ["C", "1a", 0.8558, 0.3368, 0.4615], ["C", "1a", 0.8834, 0.8908, 0.0402], ["C", "1a", 0.8922, 0.4474, 0.3796], ["C", "1a", 0.9182, 0.7435, 0.3455], ["C", "1a", 0.9286, 0.1018, 0.9269], ["C", "1a", 0.9414, 0.4748, 0.7877], ["C", "1a", 0.9769, 0.1919, 0.6009], ["C", "1a", 0.9994, 0.3032, 0.5284], ["H", "1a", 0.0369, 0.5107, 0.0493], ["H", "1a", 0.0184, 0.188, 0.8962], ["H", "1a", 0.0897, 0.167, 0.6521], ["H", "1a", 0.1002, 0.027, 0.4259], ["H", "1a", 0.1104, 0.4699, 0.2544], ["H", "1a", 0.13, 0.3637, 0.5235], ["H", "1a", 0.1449, 0.0073, 0.0271], ["H", "1a", 0.1512, 0.2772, 0.3101], ["H", "1a", 0.1409, 0.8164, 0.5655], ["H", "1a", 0.2135, 0.9084, 0.3228], ["H", "1a", 0.2789, 0.6842, 0.0348], ["H", "1a", 0.3361, 0.4208, 0.9274], ["H", "1a", 0.3689, 0.7136, 0.42], ["H", "1a", 0.3912, 0.7284, 0.1914], ["H", "1a", 0.4239, 0.7399, 0.9246], ["H", "1a", 0.4762, 0.9802, 0.9085], ["H", "1a", 0.5372, 0.0839, 0.5471], ["H", "1a", 0.5627, 0.5011, 0.3446], ["H", "1a", 0.6145, 0.8176, 0.1982], ["H", "1a", 0.59, 0.1634, 0.146], ["H", "1a", 0.5742, 0.2828, 0.4195], ["H", "1a", 0.6252, 0.2733, 0.245], ["H", "1a", 0.6158, 0.5501, 0.8368], ["H", "1a", 0.6827, 0.7576, 0.7149], ["H", "1a", 0.6833, 0.1732, 0.8372], ["H", "1a", 0.7593, 0.548, 0.2504], ["H", "1a", 0.7948, 0.0252, 0.6644], ["H", "1a", 0.8474, 0.1468, 0.1792], ["H", "1a", 0.91, 0.6581, 0.5681], ["H", "1a", 0.9376, 0.8146, 0.0989], ["H", "1a", 0.9145, 0.4624, 0.7148], ["H", "1a", 0.9694, 0.0438, 0.3214], ["O", "1a", 0.3976, 0.4691, 0.1406], ["O", "1a", 0.7385, 0.3542, 0.112], ["O", "1a", 0.96, 0.8432, 0.4076], ["O", "1a", 0.9762, 0.748, 0.2608], ["Br", "1a", 0.2214, 0.8659, 0.7613], ["Br", "1a", 0.3729, 0.3679, 0.7192], ["F", "1a", 0.2576, 0.4488, 0.3719], ["F", "1a", 0.3534, 0.9648, 0.161]], "relaxed_in": "r²SCAN+rVV10", "starting_structure": "a measured one from the Crystallography Open Database"}, "ground_state": {"method": "r²SCAN+rVV10", "program": "dft", "energy_above_hull_meV_per_atom": 222, "magnetic_order": "none"}, "notes_on_the_results": {"notes": ["Every transition is moved up by 0.81 eV, which makes the least direct gap 4.92 eV, as in HSE06. The band gap in HSE06 is 4.86 eV, and without phonons nothing is absorbed between the two.", "The transition across r²SCAN+rVV10's least direct gap, at a point near k = (0.32, −0.19, 0.15), is weak: its Kane energy 2|p|²/m is 0.28 eV, as a mean over polarisations. The first transition at that point whose mean Kane energy is 1 eV or more lies 0.39 eV higher. But absorption is strong just above that gap, so the transition across the least direct gap doesn't describe the edge.", "Some polarisation reaches 1 per μm at 4.92 eV, and at 5.11 eV all of them do, a spread of 0.18 eV. The first polarisation lies nearly perpendicular to the ab plane and the last at 16° from b, 75° apart.", "Up to 12 eV, the mean ε₂, smoothed by 0.1 eV, has peaks of 4.5 at 5.4 eV, 4.0 at 6.2 eV and 1.0 at 7.7 eV.", "The remaining notes are on the crystal's structure and ground state.", "Its volume ends 5% smaller than in the measured structure from which it began. The calculation leaves out thermal and zero-point expansion."]}, "run_times": {"this_property": ["HSE06 single point with band energies (76 atoms, 8 k-points, bands at 5 k-points): 67 s on 32 vCPUs (Intel Xeon).", "r²SCAN+rVV10 single point with independent-particle optics (76 atoms, 24 k-points, 12-point k-mesh for the optics, 299 bands, k·p interpolation between the k-points): 1.7 min on 16 vCPUs (Intel Xeon).", "r²SCAN+rVV10 single point with independent-particle optics (76 atoms, 24 k-points, 1 k-point for the optics, 115 empty bands): 86 s on 16 vCPUs (Intel Xeon).", "Together these used 86 vCPU-minutes."]}}